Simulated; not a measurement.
{"formula": "Li2Tl2PuS4", "space_group": "C2/m", "property": "band gap", "method": {"name": "HSE06, without phonons or spin–orbit coupling", "program": "dft", "known_error": "We have no test on such magnets, and in our tests on four magnetic dioxides of actinides HSE06 missed the measured gap by 0.3 eV on average."}, "notes": ["The least direct gap is taken within one spin.", "HSE06's band edges were sought on its k-mesh, at points where the ground state's bands lie at or near their edges, and where its own levels pointed to a narrower gap. So a place that symmetry doesn't fix is usually taken from those bands, and is only rough.", "Spin–orbit coupling, which is left out, splits a partly filled f shell, and may change this gap markedly.", "Coordinates of k are in the reciprocal axes of the conventional cell.", "The remaining notes are on the crystal's structure and ground state.", "A partly filled 5f shell has several states in r²SCAN, and a calculation can end in one that is up to 0.1 eV per atom above the lowest, with another gap and another ranking of the magnetic orders.", "r²SCAN puts the filled 5f levels of plutonium too high and the empty ones too low, so the real gap may be much wider than r²SCAN's.", "r²SCAN can choose the wrong magnetic order, or give one to a crystal that really has none."], "caution": "The crystal's structure or ground state is in some doubt; see the notes after the results.", "structure": {"cell": {"a": 14.76, "b": 4.098, "c": 7.407, "beta": 110.7}, "sites": [["Li", "4i", 0.3177, 0, 0.0124], ["Tl", "4i", 0.1399, 0, 0.5599], ["Pu", "2a", 0, 0, 0], ["S", "4i", 0.1957, 0, 0.1703], ["S", "4i", 0.4842, 0, 0.227]], "relaxed_in": "r²SCAN", "starting_structure": "a calculated one from the Alexandria database"}, "values": {"band_gap_eV": 1.21, "gap_type": "between opposite spins", "valence_top_at": "zone-boundary point k = (0, 0, 0.5)", "conduction_bottom_at": "zone-boundary point k = (0.5, 0.5, 0)", "least_direct_gap_eV": 1.83, "least_direct_gap_at": "near k = (0.78, 0.11, 0.04)", "band_gap_with_spin_orbit_eV": null}, "ground_state": {"method": "r²SCAN", "program": "dft", "energy_above_hull_meV_per_atom": 27, "band_gap_eV": 0.4, "band_gap_with_spin_orbit_eV": 0.29, "magnetic_order": "ferromagnetic"}, "notes_on_the_results": {"notes": ["The valence top is in the minority spin, and the conduction bottom in the other.", "HSE06 with spin–orbit coupling isn't set up here for magnets. The change that the coupling makes in r²SCAN would leave a gap of 1.10 eV, but what it does to this partly filled shell there needn't hold in HSE06.", "The remaining notes are on the crystal's structure and ground state.", "The ground state's moments on plutonium are the spins alone, without the orbital moments that spin–orbit coupling brings. The real moments on plutonium, and their order, may be quite different, or they may vanish."]}, "run_times": {"this_property": ["HSE06 single point with band energies (9 atoms, 36 k-points, bands at 5 k-points, spin-polarised): 2.8 min on 16 vCPUs (Intel Xeon).", "PBEsol+U single point, with its SCF unconverged (9 atoms, 16 k-points, spin-polarised): 38 s on 4 vCPUs (Intel Xeon).", "PBEsol+U single point, 2 runs (9 atoms, 16 k-points, spin-polarised): 9 to 78 s each on 4 vCPUs (Intel Xeon).", "PBEsol+U search for the lowest filling of the orbitals (9 atoms, 16 k-points, spin-polarised, light settings): 1.9 min on 4 vCPUs (Intel Xeon).", "HSE06 single point with band energies, with its SCF unconverged, 2 runs (9 atoms, 36 k-points, bands at 6 k-points, spin-polarised): 35 to 59 s each on 16 vCPUs (Intel Xeon).", "Together these used 85 vCPU-minutes."]}}